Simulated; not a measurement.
{"formula": "Hf2V3Al", "space_group": "R-3m", "property": "a calculation that gave no result", "of": {"calculation": "magnetocrystalline anisotropy", "settings": {"functional": "r2SCAN", "self-consistent": false}}, "method": {"name": "magnetocrystalline anisotropy, for the crystal as relaxed in r²SCAN", "program": "dft"}, "notes": ["The remaining notes are on the crystal's structure and ground state.", "r²SCAN can give a metal moments that are too large, or that the real one lacks, and can choose the wrong order."], "caution": "The crystal's structure or ground state is in some doubt; see the notes after the results.", "structure": {"cell": {"a": 5.156, "c": 13.288}, "sites": [["Hf", "6c", 0, 0, 0.378], ["V", "9d", 0.5, 0, 0.5], ["Al", "3a", 0, 0, 0]], "relaxed_in": "r²SCAN", "starting_structure": "a calculated one from the Alexandria database"}, "ground_state": {"method": "r²SCAN", "program": "dft", "energy_above_hull_meV_per_atom": 48, "magnetic_order": "antiferromagnetic"}, "notes_on_the_results": {"notes": ["The anisotropy is not settled, since spin–orbit coupling cants the spins or mixes the levels too strongly for second variation to hold. Second variation gives K = 0.212 MJ/m³, which isn't given as a value. Spin–orbit coupling is added to the collinear state by second variation. In r²SCAN the spin moments within atomic spheres are Hf ±0.16; V ±1.20 and ±1.16 μB. The finest k-mesh has 5,184 points, with 118 empty bands and a smearing of 0.1 eV.", "The remaining notes are on the crystal's structure and ground state.", "In its magnetic order, a distortion strains the crystal by up to 1.5% and shifts atoms by up to 0.09 Å, which is averaged out in the structure that is given."]}, "run_times": {"this_calculation": ["r²SCAN single point with force-theorem magnetic anisotropy, 3 runs (12 atoms, 192 k-points, spin-polarised): from 2.5 min to 1.8 h (5,184-point k-mesh for the non-self-consistent bands) on 16 vCPUs (Intel Xeon), summing to 2.0 h.", "pymatgen, Ewald sums of magnetic dipoles: 2 s on 4 vCPUs (AMD EPYC).", "Together these used 32 vCPU-hours."]}}